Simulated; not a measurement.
{"formula": "C14H9F5N2O2", "space_group": "P2_1", "property": "electric field gradients and quadrupole couplings", "method": {"name": "r²SCAN+rVV10", "program": "dft", "known_error": "In our tests on 74 crystals, 83 quadrupole couplings of various elements lay typically 10% from the measured ones, and within 25% four times in five, though small ones can be far off."}, "notes": ["The gradients are for atoms at rest. Vzz is the tensor's principal value of largest size. A coupling is the size of eQVzz/h, for the isotope's tabulated quadrupole moment Q (Stone, IAEA, INDC(NDS)-0833, 2021). A site's number counts its element's sites in the structure's order.", "Our tests had no ²H, and no ¹⁴N in a molecule. Where water or a CH₃, NH₃ or NH₄ group turns, a measured coupling is an average, and can be far smaller.", "The remaining notes are on the crystal's structure and ground state.", "In a crystal of molecules, the gap in r²SCAN+rVV10 was typically 35 to 45% narrower than by G₀W₀ in our tests."], "values": {"sites": {"C1": {"Vzz_1e21_V_per_m2": 4.28, "asymmetry": 0.38}, "C2": {"Vzz_1e21_V_per_m2": 3.88, "asymmetry": 0.7}, "C3": {"Vzz_1e21_V_per_m2": 4.02, "asymmetry": 0.63}, "C4": {"Vzz_1e21_V_per_m2": 0.76, "asymmetry": 0.04}, "C5": {"Vzz_1e21_V_per_m2": 4.26, "asymmetry": 0.39}, "C6": {"Vzz_1e21_V_per_m2": 3.13, "asymmetry": 0.1}, "C7": {"Vzz_1e21_V_per_m2": 3.93, "asymmetry": 0.7}, "C8": {"Vzz_1e21_V_per_m2": 2.96, "asymmetry": 0.12}, "C9": {"Vzz_1e21_V_per_m2": 3.36, "asymmetry": 0.1}, "C10": {"Vzz_1e21_V_per_m2": 3.28, "asymmetry": 0.1}, "C11": {"Vzz_1e21_V_per_m2": 2.28, "asymmetry": 0.59}, "C12": {"Vzz_1e21_V_per_m2": 3.73, "asymmetry": 0.36}, "C13": {"Vzz_1e21_V_per_m2": 2.93, "asymmetry": 0.11}, "C14": {"Vzz_1e21_V_per_m2": 3.26, "asymmetry": 0.1}, "H1": {"Vzz_1e21_V_per_m2": 3.02, "asymmetry": 0.18, "isotope": "2H", "quadrupole_coupling_size_MHz": 0.209, "highest_NQR_line_MHz": 0.166}, "H2": {"Vzz_1e21_V_per_m2": 3.21, "asymmetry": 0.15, "isotope": "2H", "quadrupole_coupling_size_MHz": 0.222, "highest_NQR_line_MHz": 0.175}, "H3": {"Vzz_1e21_V_per_m2": 2.87, "asymmetry": 0.05, "isotope": "2H", "quadrupole_coupling_size_MHz": 0.198, "highest_NQR_line_MHz": 0.151}, "H4": {"Vzz_1e21_V_per_m2": 2.88, "asymmetry": 0.04, "isotope": "2H", "quadrupole_coupling_size_MHz": 0.199, "highest_NQR_line_MHz": 0.151}, "H5": {"Vzz_1e21_V_per_m2": 2.89, "asymmetry": 0.05, "isotope": "2H", "quadrupole_coupling_size_MHz": 0.2, "highest_NQR_line_MHz": 0.152}, "H6": {"Vzz_1e21_V_per_m2": 2.89, "asymmetry": 0.05, "isotope": "2H", "quadrupole_coupling_size_MHz": 0.2, "highest_NQR_line_MHz": 0.153}, "H7": {"Vzz_1e21_V_per_m2": 2.72, "asymmetry": 0.07, "isotope": "2H", "quadrupole_coupling_size_MHz": 0.188, "highest_NQR_line_MHz": 0.144}, "H8": {"Vzz_1e21_V_per_m2": 3.38, "asymmetry": 0.16, "isotope": "2H", "quadrupole_coupling_size_MHz": 0.234, "highest_NQR_line_MHz": 0.185}, "H9": {"Vzz_1e21_V_per_m2": 3.37, "asymmetry": 0.14, "isotope": "2H", "quadrupole_coupling_size_MHz": 0.233, "highest_NQR_line_MHz": 0.183}, "O1": {"Vzz_1e21_V_per_m2": -14.0, "asymmetry": 0.51, "isotope": "17O", "quadrupole_coupling_size_MHz": 8.66, "highest_NQR_line_MHz": 2.48}, "O2": {"Vzz_1e21_V_per_m2": -14.5, "asymmetry": 0.42, "isotope": "17O", "quadrupole_coupling_size_MHz": 8.95, "highest_NQR_line_MHz": 2.6}, "N1": {"Vzz_1e21_V_per_m2": -5.91, "asymmetry": 0.37, "Vzz_axis": "at 87° to the line to its nearest atom, an H", "isotope": "14N", "quadrupole_coupling_size_MHz": 2.92, "highest_NQR_line_MHz": 2.47}, "N2": {"Vzz_1e21_V_per_m2": -6.27, "asymmetry": 0.25, "Vzz_axis": "at 88° to the line to its nearest atom, an H", "isotope": "14N", "quadrupole_coupling_size_MHz": 3.1, "highest_NQR_line_MHz": 2.52}, "F1": {"Vzz_1e21_V_per_m2": 29.1, "asymmetry": 0.12}, "F2": {"Vzz_1e21_V_per_m2": 28.8, "asymmetry": 0.16}, "F3": {"Vzz_1e21_V_per_m2": 28.9, "asymmetry": 0.14}, "F4": {"Vzz_1e21_V_per_m2": 29.0, "asymmetry": 0.11}, "F5": {"Vzz_1e21_V_per_m2": 28.8, "asymmetry": 0.16}}}, "structure": {"cell": {"a": 7.205, "b": 5.932, "c": 14.503, "beta": 92.1}, "sites": [["C", "2a", 0.0691, 0, 0.2271], ["C", "2a", 0.1061, 0.149, 0.299], ["C", "2a", 0.1141, 0.0583, 0.1384], ["C", "2a", 0.1861, 0.3593, 0.285], ["C", "2a", 0.1966, 0.2646, 0.1223], ["C", "2a", 0.2268, 0.5249, 0.3613], ["C", "2a", 0.2319, 0.4115, 0.1949], ["C", "2a", 0.2805, 0.8933, 0.8534], ["C", "2a", 0.2909, 0.892, 0.7581], ["C", "2a", 0.3355, 0.7037, 0.904], ["C", "2a", 0.357, 0.7023, 0.7126], ["C", "2a", 0.3623, 0.7129, 0.6101], ["C", "2a", 0.4011, 0.5142, 0.859], ["C", "2a", 0.4128, 0.5127, 0.7635], ["H", "2a", 0.0287, 0.974, 0.5807], ["H", "2a", 0.1271, 0.6655, 0.4745], ["H", "2a", 0.229, 0.0413, 0.8882], ["H", "2a", 0.2504, 0.0381, 0.7174], ["H", "2a", 0.3265, 0.7031, 0.9784], ["H", "2a", 0.4433, 0.3664, 0.8983], ["H", "2a", 0.4635, 0.363, 0.7297], ["H", "2a", 0.448, 0.9508, 0.4006], ["H", "2a", 0.4813, 0.5827, 0.4975], ["O", "2a", 0.2621, 0.8496, 0.5658], ["O", "2a", 0.3751, 0.6312, 0.3628], ["N", "2a", 0.0987, 0.5495, 0.4241], ["N", "2a", 0.4784, 0.5756, 0.5674], ["F", "2a", 0.0106, 0.3018, 0.7574], ["F", "2a", 0.0634, 0.0816, 0.3835], ["F", "2a", 0.0797, 0.917, 0.0688], ["F", "2a", 0.2418, 0.3191, 0.0369], ["F", "2a", 0.3079, 0.6096, 0.1746]], "relaxed_in": "r²SCAN+rVV10", "starting_structure": "a measured one from the Crystallography Open Database"}, "ground_state": {"method": "r²SCAN+rVV10", "program": "dft", "energy_above_hull_meV_per_atom": 295, "magnetic_order": "none"}, "notes_on_the_results": {"notes": ["By Löwdin's projections, N1's p orbital along the axis of Vzz holds 1.60 electrons, and the two across it 1.30 each on average; N2's p orbital along the axis of Vzz holds 1.63 electrons, and the two across it 1.30 each on average. These counts move charge from anions to cations, so they compare only between sites with like neighbours, and to about 0.03 electron. In our tests such counts followed large changes of a gradient, but not always those of about 10%.", "The remaining notes are on the crystal's structure and ground state.", "Its volume ends 5% smaller than in the measured structure from which it began. The calculation leaves out thermal and zero-point expansion."]}, "run_times": {"this_property": ["r²SCAN+rVV10 single point with electric field gradients (64 atoms, 64 k-points): 24 s on 16 vCPUs (AMD EPYC).", "r²SCAN+rVV10 single point (64 atoms, 64 k-points): 80 s on 16 vCPUs (Intel Xeon).", "Together these used 28 vCPU-minutes."]}}